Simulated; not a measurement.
{"formula": "CuBSeS", "space_group": "Cc", "property": "Pockels effect", "method": {"name": "r²SCAN perturbation theory for χ⁽²⁾, the Raman tensors, the Born charges and the vibrations at Γ, in a clamped cell at 0 K and at low optical frequency", "program": "The DFT code, with our own scripts for combining those by Veithen, Gonze and Ghosez's formula", "known_error": "In our tests on ten bulk crystals with gaps over 1.5 eV in r²SCAN, a main entry was typically 16% from the measured one and 0.6 to 1.3 times it, but three or four times off against films of AlN and GaN, and other entries were rougher."}, "notes": ["r is in Voigt's notation, with x along a, y along b and z normal to both. Symmetry gives the entries that aren't listed, and all change sign in the inverted crystal.", "Each largest value is over all polarisations of the light and directions of the field. The field's sense, which isn't given, is the one that makes r positive, and its parts' signs follow that.", "A field E changes the refractive index n by −n³rE/2.", "Copper's filled 3d levels lie too high in r²SCAN, which often makes the gap far too narrow, so the electrons' response may be several times too large.", "The electrons' and the ions' parts are given for the six largest entries only.", "The remaining notes are on the crystal's structure and ground state.", "r²SCAN puts Cu's and Ag's filled d levels too high, so such a compound's gap is typically 0.6 to 1.1 eV too narrow, and can close."], "structure": {"cell": {"a": 7.272, "b": 7.272, "c": 5.846, "beta": 127.08}, "sites": [["Cu", "4a", 0, 0.137, 0], ["B", "4a", 0.0228, 0.385, 0.5011], ["Se", "4a", 0.165, 0.1479, 0.7502], ["S", "4a", 0.1161, 0.4019, 0.2516]], "relaxed_in": "r²SCAN", "starting_structure": "a calculated one from the Open Quantum Materials Database"}, "values": {"largest_r_pm_per_V": 1.01, "largest_n3r_pm_per_V": 23.3, "largest_n3r_over_the_permittivity_along_the_field_pm_per_V": 2.46, "of_the_largest_r": {"light_polarised": "at θ = 56° from z and φ = 180° from x", "field": "at θ = 82° from z and φ = 180° from x", "electrons_part_pm_per_V": 0.55, "ions_part_pm_per_V": 0.46, "clamped_permittivity_along_the_field": 9.48, "vibrations_that_give_most": [{"frequency_cm-1": 620, "part_pm_per_V": 0.28, "kinetic_energy": "86% on B and 13% on S"}, {"frequency_cm-1": 182, "part_pm_per_V": 0.14, "kinetic_energy": "64% on Cu, 19% on Se and 13% on S"}]}, "r_pm_per_V": {"r51": 0.77, "r42": -0.73, "r11": -0.46, "r23": -0.3, "r13": 0.3, "r62": 0.17, "r21": 0.13, "r31": 0.09, "r53": 0.09, "r33": 0.07}, "electrons_parts_pm_per_V": {"r51": 0.63, "r42": -0.59, "r11": -0.08, "r23": -0.57, "r13": 0.6, "r62": 0.21}, "ions_parts_pm_per_V": {"r51": 0.14, "r42": -0.14, "r11": -0.38, "r23": 0.26, "r13": -0.29, "r62": -0.04}, "refractive_indices_for_light_polarised": {"at θ = 32° from z and φ = 180° from x": 2.83, "along b": 2.902, "at θ = 58° from z and φ = 0° from x": 2.94}}, "ground_state": {"method": "r²SCAN", "program": "dft", "energy_above_hull_meV_per_atom": 35, "magnetic_order": "none"}, "notes_on_the_results": {"notes": ["The electrons' response keeps r²SCAN's own gap, which is about 1.6 eV on its k-mesh, though a mesh can miss the band edges. The cell is clamped, as above its acoustic resonances, so the part that a piezoelectric strain adds is left out.", "The product n³r is largest for about the same light and field as r.", "The ratio of n³r to the clamped permittivity along the field is largest for about the same light and field as r."]}, "run_times": {"this_property": ["r²SCAN DFPT Raman tensors and χ⁽²⁾ with their ground state (8 atoms, 100 k-points, 7×7×7 k-mesh for the density and further k-points of its own for the field's response): 3.8 min on 16 vCPUs (AMD EPYC).", "r²SCAN DFPT Γ-point phonons, permittivity and Born charges with their ground state (8 atoms, 120 k-points, further k-points of its own for the field's response): 44 s on 16 vCPUs (AMD EPYC).", "Together these used 72 vCPU-minutes."]}}